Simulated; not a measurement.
{"formula": "TlCuThTe3", "space_group": "Cmcm", "property": "effective masses", "method": {"name": "r²SCAN+rVV10 without spin–orbit coupling or phonons, as the bare bands' conductivity masses, averaged over each edge's carriers at 300 K", "program": "The DFT code and BoltzTraP2 26.3.1", "known_error": "We have no test on the bands of thorium, whose masses depend strongly on the functional."}, "notes": ["A carrier's mass is the harmonic mean over directions.", "The distance to the next band is the least at one k-point, among the states within 0.1 eV of the edge.", "In reality an actinide's 5f bands are much changed by spin–orbit coupling and by correlation, which are left out, so the figures for any edge that is made of them are only a rough guide.", "Coordinates of k are in the reciprocal axes of the conventional cell.", "The remaining notes are on the crystal's structure and ground state.", "r²SCAN+rVV10 puts Cu's and Ag's filled d levels too high, so such a compound's gap is typically 0.6 to 1.1 eV too narrow, and can close."], "values": {"electron_mass_mₑ": 0.91, "electron_masses_by_direction_mₑ": {"along a": 0.38, "along b": 1.8, "along c": 7.6}, "electron_density_of_states_mass_mₑ": 1.6, "effective_density_of_conduction_states_at_300_K_per_cm3": 4.9e+19, "conduction_bottom_at": "zone-boundary point k = (0, 1, 0)", "distance_to_the_next_conduction_band_eV": 0.0, "hole_mass_mₑ": 0.9, "hole_masses_by_direction_mₑ": {"along a": 0.66, "along b": 0.7, "along c": 2.6}, "hole_density_of_states_mass_mₑ": 2.8, "effective_density_of_valence_states_at_300_K_per_cm3": 1.2e+20, "valence_top_at": "near k = (0, 0.46, 0.14)", "distance_to_the_next_valence_band_eV": 0.0}, "structure": {"cell": {"a": 4.366, "b": 15.174, "c": 11.509}, "sites": [["Tl", "4c", 0, 0.2483, 0.25], ["Cu", "4c", 0, 0.5316, 0.25], ["Th", "4a", 0, 0, 0], ["Te", "4c", 0, 0.927, 0.25], ["Te", "8f", 0, 0.3623, 0.5686]], "relaxed_in": "r²SCAN+rVV10", "starting_structure": "a calculated one from the Open Quantum Materials Database"}, "ground_state": {"method": "r²SCAN+rVV10", "program": "dft", "energy_above_hull_meV_per_atom": 0, "magnetic_order": "none"}, "run_times": {"this_property": ["r²SCAN+rVV10 single point with band energies, 6 runs (12 atoms, 24 k-points): from 16 s (bands at 152 k-points) to 65 s (bands at 320 k-points) on 16 vCPUs, summing to 3.3 min.", "r²SCAN+rVV10 single point with band energies (12 atoms, 24 k-points, bands at 1 k-point): 15 s on 4 vCPUs (AMD EPYC).", "BoltzTraP2, band interpolation and Boltzmann transport (12 atoms, 8 bands, 670 irreducible k-points): 16 s on 4 vCPUs (AMD EPYC).", "Together these used 55 vCPU-minutes."]}}